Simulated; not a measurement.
{"formula": "RuO2", "space_group": "Pa-3", "property": "relaxed structure and ground state", "method": {"name": "HSEsol", "program": "dft", "in_general": "The crystal is relaxed with density functional theory in a plane-wave PAW code, using HSEsol, a hybrid of PBEsol with a quarter of exact exchange at short range, with spin. DFT starts from a learned potential's guess (PET-MAD or PET-OMat) where that lies near the starting structure, and from the starting structure too where the guess goes far. A few collinear magnetic orders are tried wherever a moment survives, and the relaxation keeps the starting symmetry unless such an order lowers it. All this is at 0 K, for perfectly ordered crystals, without zero-point energy, spin–orbit coupling, a Hubbard U or long-range dispersion forces. Here r²SCAN relaxes each crystal first and searches its magnetic orders. HSEsol then relaxes it again on a coarser k-mesh, and its energy is corrected to the usual mesh by the change that r²SCAN shows between the two. In HSE06, where we tested it, that leaves an error of about 2 meV per atom in an insulator, and up to 20 in a metal. Where both functionals give a crystal no moments and a gap of over 0.15 eV, and r²SCAN shows that the coarser mesh displaces its structure, that is corrected in the same way.", "caveats": ["HSEsol keeps HSE06's screening length, which HSE06's authors chose partly by its agreement with 13 solids' measured band gaps, and this crystal may have been among them."]}, "caution": "Some of these results are doubtful; see the notes after them.", "structure": {"cell": {"a": 4.807}, "sites": [["Ru", "4a", 0, 0, 0], ["O", "8c", 0.3494, 0.3494, 0.3494]], "relaxed_in": "HSEsol", "starting_structure": "a calculated one from the Materials Project", "before_relaxation": {"space_group": "Pa-3", "cell": {"a": 4.842}, "sites": [["Ru", "4a", 0, 0, 0], ["O", "8c", 0.3509, 0.3509, 0.3509]]}}, "values": {"volume_Å3_per_atom": 9.26, "density_g_per_cm3": 7.96, "formation_energy_eV_per_atom": -1.041, "band_gap_eV": 0.7, "least_direct_gap_eV": 1.25, "magnetic_order": "antiferromagnetic", "net_spin_moment_μB_per_formula_unit": 0.0, "largest_atomic_spin_moment_μB": 1.01}, "notes_on_the_results": {"notes": ["Relaxed RuO₂: space group Pa-3, 12 atoms in the primitive cell, 9.26 Å³ per atom, 7.96 g/cm³", "Neighbours: Ru has 6 O at 1.97 Å [RuO₆ octahedron, angles 82 to 98°]. O has 3 Ru at 1.97 Å. The shortest Ru–Ru distance is 3.40 Å.", "Formation energy: −1.041 eV per atom, from hcp Ru (space group P6_3/mmc) and O₂ molecules.", "Magnetism: antiferromagnetic, with no net moment. Spins are opposed in 2/3 of the Ru–Ru pairs at 3.40 Å and in none at 4.81 Å. The spins form alternating (100) layers, 2.4 Å apart. The moments within atomic spheres, whose radii are about 0.4 of each atom's shortest bond and so grow with it, are Ru ±1.01 μB. This order is the lowest that a search in r²SCAN found from eight collinear starts. HSEsol didn't give both parallel and opposed spins in states that can be compared, so no energy between orders is given. In r²SCAN itself, the best order with opposed spins lies 5.9 meV per Ru below parallel spins.", "This order strains the crystal by up to 0.3% and shifts atoms by up to 0.02 Å, which is averaged out in the structure above. Before that averaging, Ru has 6 O (2 at 1.95, 2 at 1.96 and 2 at 1.99 Å).", "HSEsol began from r²SCAN's result, and ran on a coarser k-mesh. r²SCAN makes this crystal a metal, unlike HSEsol, so it can't correct the energy for that mesh, which may leave it off by a few meV per atom.", "r²SCAN had relaxed the crystal to 9.49 Å³ per atom.", "Band gap (HSEsol): 0.70 eV, indirect, from a point near k = (0.5, 0.25, 0) to Γ. The least direct gap is 1.25 eV, at a point near k = (0.32, 0, 0.11). Here k is in the reciprocal axes of the conventional cell. On this structure r²SCAN has no gap."]}, "run_times": {"this_calculation": ["r²SCAN single point, 10 runs (12 atoms): from 3 s (256 k-points, light settings) to 6.9 min (5×5×5 k-mesh, spin-polarised) on 4 vCPUs, summing to 24 min.", "r²SCAN single point, 10 runs (spin-polarised): from 14 s (12 atoms, 250 k-points, light settings) to 73 s (12 atoms, 700 k-points) on 16 vCPUs, summing to 7.2 min.", "r²SCAN relaxation, 2 runs (12 atoms, 432 k-points): 9 s (3 steps) and 2.6 min (spin-polarised, 5 steps) on 16 vCPUs (AMD EPYC).", "r²SCAN+U single point, 19 runs: from 4 s (12 atoms, 5×5×5 k-mesh, light settings) to 2.3 min (12 atoms, 5×5×5 k-mesh, spin-polarised) on 4 vCPUs, summing to 12 min.", "r²SCAN+U single point, 2 runs (spin-polarised): 23 s (12 atoms, 432 k-points) and 35 s (24 atoms, 54 k-points, light settings) on 16 vCPUs (AMD EPYC).", "r²SCAN+U search for the lowest filling of the orbitals, 2 runs (12 atoms, 3×3×3 k-mesh, spin-polarised, light settings): 10 s to 2.0 min each on 4 vCPUs (Intel Xeon).", "HSEsol single point, 10 runs (12 atoms, 5×5×5 k-mesh): from 19 s to 11 min (spin-polarised) on 16 vCPUs, summing to 40 min.", "PBEsol+U single point, 16 runs (12 atoms, 3×3×3 k-mesh, spin-polarised): 6 to 22 s each on 4 vCPUs, summing to 2.3 min.", "PBEsol+U search for the lowest filling of the orbitals, 3 runs (12 atoms, 3×3×3 k-mesh, spin-polarised, light settings): 19 to 32 s each on 4 vCPUs, summing to 80 s.", "HSEsol relaxation, 2 runs (12 atoms, 5×5×5 k-mesh, spin-polarised, 6 steps): 13 min each on 16 vCPUs (AMD EPYC).", "r²SCAN single point with band energies (12 atoms, 768 k-points, bands at 534 k-points, spin-polarised): 73 s on 16 vCPUs (AMD EPYC).", "HSEsol single point with band energies, 2 runs (12 atoms, 128 k-points, spin-polarised): 2.5 min (bands at 8 k-points) and 5.3 min (bands at 7 k-points) on 16 vCPUs (AMD EPYC).", "Together these used 26 vCPU-hours."]}}